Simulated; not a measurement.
{"formula": "WNi2Pt2", "space_group": "C2/m", "property": "relaxed structure and formation energy", "method": {"name": "r²SCAN", "program": "dft", "known_error": "On alloys and other crystals with few anions or none in our tests, it missed measured formation enthalpies by 0.05 eV per atom and volumes by 1.5% on average. Its competing phases and elements may have used any of our builds. Put on one zero, their energies agreed within 0.13 meV per atom in nine of ten, but about one magnetic run in fifty ended in another state."}, "notes": ["A learned potential took the relaxation's first steps, and DFT finished it. No distortion of lower symmetry was looked for, except any that an order of spins or orbitals brings, so the crystal may be unstable against one.", "The values with spin–orbit coupling rest on a further run, with no atom moved. All the others leave it out.", "The hull is built from a list of measured and predicted phases of these elements, in the same method. Most of those were relaxed by a learned potential and then loosely by DFT, which in a few left the potential's cell as it was.", "In our tests the cohesive energies of 22 transition metals missed by 0.4 eV per atom on average, and a compound carries its elements' errors in proportion.", "The states at the Fermi level are averaged over about 0.1 eV.", "The formation energy is relative to bcc W, ferromagnetic fcc Ni and fcc Pt.", "Our list of phases has no other structure of this formula, so none was compared."], "values": {"formation_energy_eV_per_atom": -0.211, "energy_above_hull_meV_per_atom": 14, "cohesive_energy_eV_per_atom": 5.94, "band_gap_eV": 0.0, "states_at_fermi_level_per_eV_per_atom": 0.67, "unenhanced_sommerfeld_coefficient_mJ_per_K2_per_mol_of_atoms": 1.58, "density_g_per_cm3": 17.13, "volume_Å3_per_atom": 13.4, "magnetic_order": "none", "formation_energy_with_spin_orbit_eV_per_atom": -0.203, "band_gap_with_spin_orbit_eV": 0.0, "states_at_fermi_level_with_spin_orbit_per_eV_per_atom": 0.65, "dimensions_of_bonding": 3, "is_polar": false, "nearest_neighbours_Å": {"Ni–Ni": 2.57, "Ni–Pt": 2.6, "W–Ni": 2.6}, "neighbours": {"W": "6 Ni (2 at 2.60 and 4 at 2.63 Å) and 6 Pt (4 at 2.64 and 2 at 2.78 Å) [cuboctahedron]", "Ni": "3 Ni (2 at 2.57 and 1 at 2.85 Å), 6 Pt at 2.60 to 2.76 Å and 3 W (1 at 2.60 and 2 at 2.63 Å) [cuboctahedron]", "Pt": "6 Ni at 2.60 to 2.76 Å, 3 W (2 at 2.64 and 1 at 2.78 Å) and 3 Pt (1 at 2.66 and 2 at 2.70 Å) [cuboctahedron]"}, "shortest_distances_of_other_pairs_Å": {"W–W": 3.73}, "lowest_mixture_of_other_formulas": [{"formula": "W2Ni3Pt4", "space_group": "C2/m", "share_of_atoms": 0.771, "formation_energy_eV_per_atom": -0.249, "structure_is_from": "Alexandria"}, {"formula": "Ni3Pt", "space_group": "Pm-3m", "share_of_atoms": 0.114, "formation_energy_eV_per_atom": -0.09, "structure_is_from": "the Materials Project"}, {"formula": "WNi2Pt", "space_group": "Pnma", "share_of_atoms": 0.114, "formation_energy_eV_per_atom": -0.197, "structure_is_by_analogy": true}], "energy_above_that_mixture_meV_per_atom": 14}, "structure": {"cell": {"a": 8.32, "b": 3.727, "c": 5.989, "beta": 133.82}, "sites": [["W", "2a", 0, 0, 0], ["Ni", "4i", 0.3896, 0, 0.1835], ["Pt", "4i", 0.2051, 0, 0.6131]], "relaxed_in": "r²SCAN", "before_relaxation": {"source": "a calculated one from the Alexandria database", "space_group": "C2/m", "cell": {"a": 8.393, "b": 3.772, "c": 6.031, "beta": 133.77}, "sites": [["W", "2a", 0, 0, 0], ["Ni", "4i", 0.3901, 0, 0.1845], ["Pt", "4i", 0.2054, 0, 0.6133]]}}, "notes_on_the_results": {"notes": ["The relaxed crystal is itself among the listed phases, one from Alexandria.", "No lower state came from starting with parallel or opposed spins."]}, "run_times": {"relaxation_and_ground_state": ["The learned potential PET-OMat, first guess at the structure, which DFT may not use (5 atoms): 11 s on 4 vCPUs (AMD EPYC).", "r²SCAN single point, 8 runs (5 atoms): from 9 s (500 k-points, light settings) to 23 s (1,296 k-points) on 4 vCPUs (AMD EPYC), summing to 2.0 min.", "r²SCAN single point, 4 runs (10 atoms, spin-polarised, light settings): from 8 s (240 k-points) to 15 s (250 k-points) on 16 vCPUs (AMD EPYC), summing to 44 s.", "r²SCAN relaxation, 2 runs (5 atoms): 11 s (600 k-points, 5 steps) and 14 s (1,296 k-points, 6 steps) on 16 vCPUs (AMD EPYC).", "r²SCAN single point with band energies (5 atoms, 768 k-points, bands at 814 k-points): 16 s on 16 vCPUs (Intel Xeon).", "r²SCAN single point with density of states (5 atoms, 300 k-points, 2,400-point k-mesh for the density of states): 8 s on 16 vCPUs (AMD EPYC).", "r²SCAN+SOC single point with density of states (5 atoms, 300 k-points, 2,400-point k-mesh for the density of states): 27 s on 16 vCPUs (AMD EPYC).", "Together these used 41 vCPU-minutes."]}}